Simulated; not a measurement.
{"formula": "TiV6Sn6", "space_group": "P6/mmm", "property": "Mössbauer parameters", "of": {"nucleus": "119Sn"}, "method": {"name": "r²SCAN", "program": "dft", "known_error": "In our tests its isomer shifts missed 27 measured ones by 0.12 mm/s on average, and its splittings were typically a quarter off, and too large for tin(II)."}, "notes": ["The parameters are for atoms at rest. Velocities are for the γ ray of 23.87 keV. The splitting has the sign of eQVzz, for the excited level's tabulated quadrupole moment Q of −132 mb (Stone, IAEA, INDC(NDS)-0833, 2021). A site's number counts its element's sites in the structure's order.", "The hyperfine field rests on the calculated magnetic order, leaves out its orbital and dipolar parts, and isn't given as a value. At Sb in Pd₂MnSb it was 15% too large (Phys. Rev. C 13, OSTI 7362589).", "The isomer shift is against CaSnO₃ or SnO₂, from the density at the nucleus by a straight line that is fitted to the measured shifts of 27 sites. How well it ranks similar crystals hasn't been tested.", "Spin–orbit coupling is left out, which can move the gradients at and beside Sn. In our tests it moved some heavy elements' by next to nothing, and Bi's in Bi₂Se₃ by over half.", "The gradients are those of the magnetic state, whose order, uneven filling of the orbitals or slight distortion can give a site a gradient or an asymmetry that the structure's symmetry forbids.", "The remaining notes are on the crystal's structure and ground state.", "r²SCAN puts grey tin, the reference for Sn, about 0.1 eV per atom too far below white tin, the metal (against the real difference in Mehl et al., arXiv:2010.07168). So a metal's formation energy can be about 0.1 eV too high for each Sn atom, as our fit to measured intermetallics also finds, with a wide scatter. That changes its energy above the hull only where elemental Sn is a competing phase."], "caution": "The crystal's structure or ground state is in some doubt; see the notes after the results.", "structure": {"cell": {"a": 5.433, "c": 9.239}, "sites": [["Ti", "1a", 0, 0, 0], ["V", "6i", 0.5, 0, 0.2476], ["Sn", "2c", "1/3", "2/3", 0], ["Sn", "2d", "1/3", "2/3", 0.5], ["Sn", "2e", 0, 0, 0.3087]], "relaxed_in": "r²SCAN", "starting_structure": "a guess, made by putting other elements into another crystal's structure, and relaxing or resizing it with learned potentials"}, "values": {"sites": {"Sn1": {"isomer_shift_mm_per_s": 1.69, "quadrupole_splitting_mm_per_s": 1.77, "Vzz_1e21_V_per_m2": -21.4, "asymmetry": 0.04, "Vzz_axis": "along c", "contact_hyperfine_field_T": null}, "Sn2": {"isomer_shift_mm_per_s": 1.89, "quadrupole_splitting_mm_per_s": 1.99, "Vzz_1e21_V_per_m2": -24.0, "asymmetry": 0.01, "Vzz_axis": "along c", "contact_hyperfine_field_T": null}, "Sn3": {"isomer_shift_mm_per_s": 1.78, "quadrupole_splitting_mm_per_s": -1.68, "Vzz_1e21_V_per_m2": 20.2, "asymmetry": 0.04, "Vzz_axis": "along c (towards a neighbouring Ti)", "contact_hyperfine_field_T": null}}, "mean_isomer_shift_mm_per_s": 1.79}, "ground_state": {"method": "r²SCAN", "program": "dft", "energy_above_hull_meV_per_atom": 12, "magnetic_order": "ferrimagnetic"}, "notes_on_the_results": {"notes": ["At Sn1 the calculation gives a contact hyperfine field of −2.3 T, counted as positive along the crystal's net spin moment.", "At Sn2 the calculation gives a contact hyperfine field of −1.6 T, counted as positive along the crystal's net spin moment.", "At Sn3 the calculation gives a contact hyperfine field of −6.8 T, counted as positive along the crystal's net spin moment.", "By Löwdin's projections, Sn1's valence shell holds 1.39 s and 3.13 p electrons, of which the p orbital along the axis of Vzz holds 1.17 electrons, and the two across it 0.98 each on average; Sn2's valence shell holds 1.43 s and 2.84 p electrons, of which the p orbital along the axis of Vzz holds 1.14 electrons, and the two across it 0.85 each on average; Sn3's valence shell holds 1.44 s and 3.06 p electrons, of which the p orbital along the axis of Vzz holds 0.89 electrons, and the two across it 1.08 each on average. These counts move charge from anions to cations, so they compare only between sites with like neighbours, and to about 0.03 electron. In our tests such counts followed large changes of a gradient, but not always those of about 10%. In a few test crystals an s electron was worth about +3.6 mm/s of shift, and a p electron −0.4.", "The remaining notes are on the crystal's structure and ground state.", "Only some starts reach its moments, and DFT often gives such a metal moments that the real one lacks, so this one's may not be real.", "A distortion to a lower symmetry strains the crystal by up to 0.4%, which is averaged out in the structure that is given."]}, "run_times": {"this_property": ["r²SCAN single point with electric field gradients (26 atoms, 240 k-points, spin-polarised): 3.5 min on 16 vCPUs (Intel Xeon).", "r²SCAN single point with electric field gradients (26 atoms, 135 k-points, spin-polarised): 13 min on 4 vCPUs (Intel Xeon).", "r²SCAN single point (26 atoms, 192 k-points, spin-polarised): 48 min on 4 vCPUs (Intel Xeon).", "Together these used 5.0 vCPU-hours."]}}